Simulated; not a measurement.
{"series": "On HfF₄(100) with one added HfF₄ unit, one Hf atom takes one OCH₃ after another", "what_changes": "their number", "about": "These values are gathered from the members' own records, and the series may have further members that aren't given here. A pair of members is compared in the methods that have both. The methods disagree on it if two put it in opposite orders, each by more than any stated margin, and it's otherwise too close to tell if one is within that margin. Signs are counted likewise. A percentage is null where the mean size is within the margin. Agreement between methods doesn't show that they're right.", "quantities": [{"quantity": "the energy to take up the last ligand from its acid, in eV", "methods_and_checks": ["A model of a step in thermal atomic layer etching. Materials and reagents are varied systematically, so this pair needn't be a known or workable etch. Each value is the energy of its equation's right side less the left, so a large positive one is a very unfavourable step. What isn't in square brackets is a gas. Each gas is the one written molecule, though some would condense or form dimers, as those of Al and Ga do strongly. Plane-wave PAW DFT, with no zero-point terms. Learned potentials proposed the structures, r²SCAN+rVV10 converged them, and any other method is a single point on those. RPBE has no dispersion term, so can put a state that dispersion binds, as it does a large adsorbed molecule, far too high. This sort missed our check against the temperatures at which chlorosilanes and TiCl₄ begin to etch fluoride powders, which tests only an order. Over 17 cases, the energy of an atom's whole removal from one flat face in r²SCAN+rVV10 put 28 of 38 like pairs (74%) in the measured order, where the mark was 75% and chance gives 50%. Those cases rest on seven slabs, and no other ligand or sort of surface was tested. With two or more ligands on the atom, one search alone can miss a far lower form. "], "members": [{"member": "1", "note": "[surface] + CH₃OH → [Hf with 1 OCH₃] + HF. It starts from a rebuilt surface, 0.09 eV below the prepared one in r²SCAN+rVV10, in which the Hf atom has 6 F as neighbours. HSE06-D3(BJ), rev-vdW-DF2 and above all RPBE put the prepared surface below the rebuilt one, which shifts their values wherever only one side is rebuilt.", "r²SCAN+rVV10": -0.01, "HSE06-D3(BJ)": -0.02, "rev-vdW-DF2": 0.0, "RPBE": 0.4, "ωB97M-V": -0.04}, {"member": "2", "note": "[Hf with 1 OCH₃] + CH₃OH → [Hf with 2 OCH₃] + HF. It starts from a rebuilt surface, 0.09 eV below the prepared one in r²SCAN+rVV10, in which the Hf atom has 6 F as neighbours. HSE06-D3(BJ), rev-vdW-DF2 and above all RPBE put the prepared surface below the rebuilt one, which shifts their values wherever only one side is rebuilt.", "r²SCAN+rVV10": 0.14, "HSE06-D3(BJ)": 0.09, "rev-vdW-DF2": 0.11, "ωB97M-V": 0.12}, {"member": "3", "note": "[Hf with 2 OCH₃] + CH₃OH → [Hf with 3 OCH₃] + HF. It starts from a rebuilt surface, 0.09 eV below the prepared one in r²SCAN+rVV10, in which the Hf atom has 6 F as neighbours. HSE06-D3(BJ), rev-vdW-DF2 and above all RPBE put the prepared surface below the rebuilt one, which shifts their values wherever only one side is rebuilt. With 3 OCH₃, the Hf atom has moved 2.9 Å from its place in the rebuilt surface.", "r²SCAN+rVV10": 0.1, "HSE06-D3(BJ)": -0.17, "rev-vdW-DF2": -0.23, "ωB97M-V": 0.1}, {"member": "4", "note": "[Hf with 3 OCH₃] + CH₃OH → [Hf with 4 OCH₃] + HF. It starts from a rebuilt surface, 0.09 eV below the prepared one in r²SCAN+rVV10, in which the Hf atom has 6 F as neighbours. HSE06-D3(BJ), rev-vdW-DF2 and above all RPBE put the prepared surface below the rebuilt one, which shifts their values wherever only one side is rebuilt. With 3 OCH₃, the Hf atom has moved 2.9 Å from its place in the rebuilt surface. With 4 OCH₃, the Hf atom has moved 2.9 Å from its place in the rebuilt surface.", "r²SCAN+rVV10": 0.28, "HSE06-D3(BJ)": 0.24, "rev-vdW-DF2": 0.27, "RPBE": 0.48, "ωB97M-V": 0.25}]}, {"quantity": "the energy for the atom to leave with its ligands, in eV", "methods_and_checks": ["A model of a step in thermal atomic layer etching. Materials and reagents are varied systematically, so this pair needn't be a known or workable etch. Each value is the energy of its equation's right side less the left, so a large positive one is a very unfavourable step. What isn't in square brackets is a gas. Each gas is the one written molecule, though some would condense or form dimers, as those of Al and Ga do strongly. Plane-wave PAW DFT, with no zero-point terms. Learned potentials proposed the structures, r²SCAN+rVV10 converged them, and any other method is a single point on those. RPBE has no dispersion term, so can put a state that dispersion binds, as it does a large adsorbed molecule, far too high. This sort missed our check against the temperatures at which chlorosilanes and TiCl₄ begin to etch fluoride powders, which tests only an order. Over 17 cases, the energy of an atom's whole removal from one flat face in r²SCAN+rVV10 put 28 of 38 like pairs (74%) in the measured order, where the mark was 75% and chance gives 50%. Those cases rest on seven slabs, and no other ligand or sort of surface was tested. With two or more ligands on the atom, one search alone can miss a far lower form. "], "members": [{"member": "1", "note": "[Hf with 1 OCH₃] → [vacancy] + HfF₃(OCH₃). It starts from a rebuilt surface, 0.09 eV below the prepared one in r²SCAN+rVV10, in which the Hf atom has 6 F as neighbours. HSE06-D3(BJ), rev-vdW-DF2 and above all RPBE put the prepared surface below the rebuilt one, which shifts their values wherever only one side is rebuilt.", "r²SCAN+rVV10": 2.58, "HSE06-D3(BJ)": 1.94, "rev-vdW-DF2": 1.6, "ωB97M-V": 2.64}, {"member": "2", "note": "[Hf with 2 OCH₃] → [vacancy] + HfF₂(OCH₃)₂. It starts from a rebuilt surface, 0.09 eV below the prepared one in r²SCAN+rVV10, in which the Hf atom has 6 F as neighbours. HSE06-D3(BJ), rev-vdW-DF2 and above all RPBE put the prepared surface below the rebuilt one, which shifts their values wherever only one side is rebuilt.", "r²SCAN+rVV10": 2.89, "HSE06-D3(BJ)": 2.25, "rev-vdW-DF2": 1.91, "ωB97M-V": 2.94}, {"member": "3", "note": "[Hf with 3 OCH₃] → [vacancy] + HfF(OCH₃)₃. It starts from a rebuilt surface, 0.09 eV below the prepared one in r²SCAN+rVV10, in which the Hf atom has 6 F as neighbours. HSE06-D3(BJ), rev-vdW-DF2 and above all RPBE put the prepared surface below the rebuilt one, which shifts their values wherever only one side is rebuilt. With 3 OCH₃, the Hf atom has moved 2.9 Å from its place in the rebuilt surface.", "r²SCAN+rVV10": 3.3, "HSE06-D3(BJ)": 2.89, "rev-vdW-DF2": 2.62, "RPBE": 0.56, "ωB97M-V": 3.32}, {"member": "4", "note": "[Hf with 4 OCH₃] → [vacancy] + Hf(OCH₃)₄. It starts from a rebuilt surface, 0.09 eV below the prepared one in r²SCAN+rVV10, in which the Hf atom has 6 F as neighbours. HSE06-D3(BJ), rev-vdW-DF2 and above all RPBE put the prepared surface below the rebuilt one, which shifts their values wherever only one side is rebuilt. With 4 OCH₃, the Hf atom has moved 2.9 Å from its place in the rebuilt surface.", "r²SCAN+rVV10": 3.59, "HSE06-D3(BJ)": 3.17, "rev-vdW-DF2": 2.9, "RPBE": 0.7, "ωB97M-V": 3.62}]}, {"quantity": "the energy of the whole removal from this site, in eV", "methods_and_checks": ["A model of a step in thermal atomic layer etching. Materials and reagents are varied systematically, so this pair needn't be a known or workable etch. Each value is the energy of its equation's right side less the left, so a large positive one is a very unfavourable step. What isn't in square brackets is a gas. Each gas is the one written molecule, though some would condense or form dimers, as those of Al and Ga do strongly. Plane-wave PAW DFT, with no zero-point terms. Learned potentials proposed the structures, r²SCAN+rVV10 converged them, and any other method is a single point on those. RPBE has no dispersion term, so can put a state that dispersion binds, as it does a large adsorbed molecule, far too high. This sort missed our check against the temperatures at which chlorosilanes and TiCl₄ begin to etch fluoride powders, which tests only an order. Over 17 cases, the energy of an atom's whole removal from one flat face in r²SCAN+rVV10 put 28 of 38 like pairs (74%) in the measured order, where the mark was 75% and chance gives 50%. Those cases rest on seven slabs, and no other ligand or sort of surface was tested. With two or more ligands on the atom, one search alone can miss a far lower form. "], "members": [{"member": "1", "note": "[surface] + CH₃OH → [vacancy] + HfF₃(OCH₃) + HF. It starts from a rebuilt surface, 0.09 eV below the prepared one in r²SCAN+rVV10, in which the Hf atom has 6 F as neighbours. HSE06-D3(BJ), rev-vdW-DF2 and above all RPBE put the prepared surface below the rebuilt one, which shifts their values wherever only one side is rebuilt.", "r²SCAN+rVV10": 2.57, "HSE06-D3(BJ)": 1.92, "rev-vdW-DF2": 1.6, "ωB97M-V": 2.6}, {"member": "2", "note": "[surface] + 2 CH₃OH → [vacancy] + HfF₂(OCH₃)₂ + 2 HF. It starts from a rebuilt surface, 0.09 eV below the prepared one in r²SCAN+rVV10, in which the Hf atom has 6 F as neighbours. HSE06-D3(BJ), rev-vdW-DF2 and above all RPBE put the prepared surface below the rebuilt one, which shifts their values wherever only one side is rebuilt.", "r²SCAN+rVV10": 3.02, "HSE06-D3(BJ)": 2.32, "rev-vdW-DF2": 2.02, "ωB97M-V": 3.02}, {"member": "3", "note": "[surface] + 3 CH₃OH → [vacancy] + HfF(OCH₃)₃ + 3 HF. It starts from a rebuilt surface, 0.09 eV below the prepared one in r²SCAN+rVV10, in which the Hf atom has 6 F as neighbours. HSE06-D3(BJ), rev-vdW-DF2 and above all RPBE put the prepared surface below the rebuilt one, which shifts their values wherever only one side is rebuilt.", "r²SCAN+rVV10": 3.52, "HSE06-D3(BJ)": 2.78, "rev-vdW-DF2": 2.5, "ωB97M-V": 3.5}, {"member": "4", "note": "[surface] + 4 CH₃OH → [vacancy] + Hf(OCH₃)₄ + 4 HF. It starts from a rebuilt surface, 0.09 eV below the prepared one in r²SCAN+rVV10, in which the Hf atom has 6 F as neighbours. HSE06-D3(BJ), rev-vdW-DF2 and above all RPBE put the prepared surface below the rebuilt one, which shifts their values wherever only one side is rebuilt.", "r²SCAN+rVV10": 4.09, "HSE06-D3(BJ)": 3.31, "rev-vdW-DF2": 3.04, "ωB97M-V": 4.05}]}, {"quantity": "the energy of the whole removal from the bulk crystal, in eV", "methods_and_checks": ["A model of a step in thermal atomic layer etching. Materials and reagents are varied systematically, so this pair needn't be a known or workable etch. Each value is the energy of its equation's right side less the left, so a large positive one is a very unfavourable step. What isn't in square brackets is a gas. Each gas is the one written molecule, though some would condense or form dimers, as those of Al and Ga do strongly. Plane-wave PAW DFT, with no zero-point terms. Learned potentials proposed the structures, r²SCAN+rVV10 converged them, and any other method is a single point on those. RPBE has no dispersion term, so can put a state that dispersion binds, as it does a large adsorbed molecule, far too high. This sort missed our check against the temperatures at which chlorosilanes and TiCl₄ begin to etch fluoride powders, which tests only an order. Over 17 cases, the energy of an atom's whole removal from one flat face in r²SCAN+rVV10 put 28 of 38 like pairs (74%) in the measured order, where the mark was 75% and chance gives 50%. Those cases rest on seven slabs, and no other ligand or sort of surface was tested. With two or more ligands on the atom, one search alone can miss a far lower form. "], "members": [{"member": "1", "note": "[Hf's share of the crystal] + CH₃OH → HfF₃(OCH₃) + HF.", "r²SCAN+rVV10": 3.09, "HSE06-D3(BJ)": 2.7, "rev-vdW-DF2": 2.31, "RPBE": 0.9, "ωB97M-V": 3.1}, {"member": "2", "note": "[Hf's share of the crystal] + 2 CH₃OH → HfF₂(OCH₃)₂ + 2 HF.", "r²SCAN+rVV10": 3.53, "HSE06-D3(BJ)": 3.1, "rev-vdW-DF2": 2.73, "RPBE": 1.4, "ωB97M-V": 3.52}, {"member": "3", "note": "[Hf's share of the crystal] + 3 CH₃OH → HfF(OCH₃)₃ + 3 HF.", "r²SCAN+rVV10": 4.04, "HSE06-D3(BJ)": 3.56, "rev-vdW-DF2": 3.21, "RPBE": 1.96, "ωB97M-V": 4.01}, {"member": "4", "note": "[Hf's share of the crystal] + 4 CH₃OH → Hf(OCH₃)₄ + 4 HF.", "r²SCAN+rVV10": 4.61, "HSE06-D3(BJ)": 4.08, "rev-vdW-DF2": 3.75, "RPBE": 2.59, "ωB97M-V": 4.55}], "agreement": {"margin": 0.03, "all methods but RPBE": {"on_each_member's_sign": {"agree": 4, "disagree": 0}, "on_each_pair's_order": {"agree": 6, "disagree": 0}}, "all methods": {"on_each_member's_sign": {"agree": 4, "disagree": 0}, "on_each_pair's_order": {"agree": 6, "disagree": 0}}, "HSE06-D3(BJ) against r²SCAN+rVV10": {"on_each_member's_sign": {"agree": 4, "disagree": 0}, "on_each_pair's_order": {"agree": 6, "disagree": 0}, "mean_difference": -0.457, "mean_absolute_difference_as_percent_of_the_mean_size": 12.0, "mean_absolute_difference_in_changes_between_members_as_percent_of_their_mean_size": 9.3}, "rev-vdW-DF2 against r²SCAN+rVV10": {"on_each_member's_sign": {"agree": 4, "disagree": 0}, "on_each_pair's_order": {"agree": 6, "disagree": 0}, "mean_difference": -0.818, "mean_absolute_difference_as_percent_of_the_mean_size": 21.4, "mean_absolute_difference_in_changes_between_members_as_percent_of_their_mean_size": 5.3}, "ωB97M-V against r²SCAN+rVV10": {"on_each_member's_sign": {"agree": 4, "disagree": 0}, "on_each_pair's_order": {"agree": 6, "disagree": 0}, "mean_difference": -0.0225, "mean_absolute_difference_as_percent_of_the_mean_size": 0.7, "mean_absolute_difference_in_changes_between_members_as_percent_of_their_mean_size": 4.5}, "RPBE against r²SCAN+rVV10": {"on_each_member's_sign": {"agree": 4, "disagree": 0}, "on_each_pair's_order": {"agree": 6, "disagree": 0}, "mean_difference": -2.1, "mean_absolute_difference_as_percent_of_the_mean_size": 55.1, "mean_absolute_difference_in_changes_between_members_as_percent_of_their_mean_size": 11.0}}}, {"quantity": "the energy to take up the last ligand from another reagent, in eV", "methods_and_checks": ["A model of a step in thermal atomic layer etching. Materials and reagents are varied systematically, so this pair needn't be a known or workable etch. Each value is the energy of its equation's right side less the left, so a large positive one is a very unfavourable step. What isn't in square brackets is a gas. Each gas is the one written molecule, though some would condense or form dimers, as those of Al and Ga do strongly. Plane-wave PAW DFT, with no zero-point terms. Learned potentials proposed the structures, r²SCAN+rVV10 converged them, and any other method is a single point on those. RPBE has no dispersion term, so can put a state that dispersion binds, as it does a large adsorbed molecule, far too high. This sort missed our check against the temperatures at which chlorosilanes and TiCl₄ begin to etch fluoride powders, which tests only an order. Over 17 cases, the energy of an atom's whole removal from one flat face in r²SCAN+rVV10 put 28 of 38 like pairs (74%) in the measured order, where the mark was 75% and chance gives 50%. Those cases rest on seven slabs, and no other ligand or sort of surface was tested. With two or more ligands on the atom, one search alone can miss a far lower form. "], "members": [{"member": "1", "note": "[surface] + Si(CH₃)₃(OCH₃) → [Hf with 1 OCH₃] + SiF(CH₃)₃. It starts from a rebuilt surface, 0.09 eV below the prepared one in r²SCAN+rVV10, in which the Hf atom has 6 F as neighbours. HSE06-D3(BJ), rev-vdW-DF2 and above all RPBE put the prepared surface below the rebuilt one, which shifts their values wherever only one side is rebuilt.", "r²SCAN+rVV10": -0.55, "rev-vdW-DF2": -0.5, "ωB97M-V": -0.56}, {"member": "2", "note": "[Hf with 1 OCH₃] + Si(CH₃)₃(OCH₃) → [Hf with 2 OCH₃] + SiF(CH₃)₃. It starts from a rebuilt surface, 0.09 eV below the prepared one in r²SCAN+rVV10, in which the Hf atom has 6 F as neighbours. HSE06-D3(BJ), rev-vdW-DF2 and above all RPBE put the prepared surface below the rebuilt one, which shifts their values wherever only one side is rebuilt.", "r²SCAN+rVV10": -0.41, "HSE06-D3(BJ)": -0.42, "rev-vdW-DF2": -0.39, "ωB97M-V": -0.4}, {"member": "3", "note": "[Hf with 2 OCH₃] + Si(CH₃)₃(OCH₃) → [Hf with 3 OCH₃] + SiF(CH₃)₃. It starts from a rebuilt surface, 0.09 eV below the prepared one in r²SCAN+rVV10, in which the Hf atom has 6 F as neighbours. HSE06-D3(BJ), rev-vdW-DF2 and above all RPBE put the prepared surface below the rebuilt one, which shifts their values wherever only one side is rebuilt. With 3 OCH₃, the Hf atom has moved 2.9 Å from its place in the rebuilt surface.", "r²SCAN+rVV10": -0.45, "HSE06-D3(BJ)": -0.68, "rev-vdW-DF2": -0.73, "ωB97M-V": -0.42}, {"member": "4", "note": "[Hf with 3 OCH₃] + Si(CH₃)₃(OCH₃) → [Hf with 4 OCH₃] + SiF(CH₃)₃. It starts from a rebuilt surface, 0.09 eV below the prepared one in r²SCAN+rVV10, in which the Hf atom has 6 F as neighbours. HSE06-D3(BJ), rev-vdW-DF2 and above all RPBE put the prepared surface below the rebuilt one, which shifts their values wherever only one side is rebuilt. With 3 OCH₃, the Hf atom has moved 2.9 Å from its place in the rebuilt surface. With 4 OCH₃, the Hf atom has moved 2.9 Å from its place in the rebuilt surface.", "r²SCAN+rVV10": -0.27, "HSE06-D3(BJ)": -0.27, "rev-vdW-DF2": -0.24, "ωB97M-V": -0.27}]}, {"quantity": "the energy of the whole removal from this site by that reagent, in eV", "methods_and_checks": ["A model of a step in thermal atomic layer etching. Materials and reagents are varied systematically, so this pair needn't be a known or workable etch. Each value is the energy of its equation's right side less the left, so a large positive one is a very unfavourable step. What isn't in square brackets is a gas. Each gas is the one written molecule, though some would condense or form dimers, as those of Al and Ga do strongly. Plane-wave PAW DFT, with no zero-point terms. Learned potentials proposed the structures, r²SCAN+rVV10 converged them, and any other method is a single point on those. RPBE has no dispersion term, so can put a state that dispersion binds, as it does a large adsorbed molecule, far too high. This sort missed our check against the temperatures at which chlorosilanes and TiCl₄ begin to etch fluoride powders, which tests only an order. Over 17 cases, the energy of an atom's whole removal from one flat face in r²SCAN+rVV10 put 28 of 38 like pairs (74%) in the measured order, where the mark was 75% and chance gives 50%. Those cases rest on seven slabs, and no other ligand or sort of surface was tested. With two or more ligands on the atom, one search alone can miss a far lower form. "], "members": [{"member": "1", "note": "[surface] + Si(CH₃)₃(OCH₃) → [vacancy] + HfF₃(OCH₃) + SiF(CH₃)₃. It starts from a rebuilt surface, 0.09 eV below the prepared one in r²SCAN+rVV10, in which the Hf atom has 6 F as neighbours. HSE06-D3(BJ), rev-vdW-DF2 and above all RPBE put the prepared surface below the rebuilt one, which shifts their values wherever only one side is rebuilt.", "r²SCAN+rVV10": 2.03, "HSE06-D3(BJ)": 1.41, "ωB97M-V": 2.08}, {"member": "2", "note": "[surface] + 2 Si(CH₃)₃(OCH₃) → [vacancy] + HfF₂(OCH₃)₂ + 2 SiF(CH₃)₃. It starts from a rebuilt surface, 0.09 eV below the prepared one in r²SCAN+rVV10, in which the Hf atom has 6 F as neighbours. HSE06-D3(BJ), rev-vdW-DF2 and above all RPBE put the prepared surface below the rebuilt one, which shifts their values wherever only one side is rebuilt.", "r²SCAN+rVV10": 1.92, "HSE06-D3(BJ)": 1.3, "ωB97M-V": 1.99}, {"member": "3", "note": "[surface] + 3 Si(CH₃)₃(OCH₃) → [vacancy] + HfF(OCH₃)₃ + 3 SiF(CH₃)₃. It starts from a rebuilt surface, 0.09 eV below the prepared one in r²SCAN+rVV10, in which the Hf atom has 6 F as neighbours. HSE06-D3(BJ), rev-vdW-DF2 and above all RPBE put the prepared surface below the rebuilt one, which shifts their values wherever only one side is rebuilt.", "r²SCAN+rVV10": 1.89, "HSE06-D3(BJ)": 1.26, "ωB97M-V": 1.95}, {"member": "4", "note": "[surface] + 4 Si(CH₃)₃(OCH₃) → [vacancy] + Hf(OCH₃)₄ + 4 SiF(CH₃)₃. It starts from a rebuilt surface, 0.09 eV below the prepared one in r²SCAN+rVV10, in which the Hf atom has 6 F as neighbours. HSE06-D3(BJ), rev-vdW-DF2 and above all RPBE put the prepared surface below the rebuilt one, which shifts their values wherever only one side is rebuilt.", "r²SCAN+rVV10": 1.91, "HSE06-D3(BJ)": 1.28, "ωB97M-V": 1.98}]}]}